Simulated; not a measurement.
{"fragment": "CH3CH2CH2", "formula": "C3H7", "face": "θ-CuAl₂(101)", "about": "Part of a network of reactions for the thermal atomic layer deposition of CuAl2 on itself. The slab was cut from the crystal at rev-vdW-DF2's lattice (a = 6.044, c = 4.870 Å), and is 6.3 Å thick, with its lowest 42% of atoms held and Al and Cu outermost. In rev-vdW-DF2 its surface energy is 20% above that of the lowest face that was tried, (001), at chemical potentials midway between those of the film's equilibria with its two neighbouring solids. In rev-vdW-DF2's tests of this slab with Cl, CO and an adatom, a finer k-mesh than the energies' moved an energy of adsorption by up to 0.03 eV (2.5%), a wider cell (where the site was the same) by 0.01 eV (1.1%), and more held layers by 0.11 eV (10.4%), where the percentages are of those energies' mean size. By rev-vdW-DF2's static energies this ending would take up more Al even at the film's Al-poor limit, so a lone fragment here binds to a face that would probably be partly covered. The film is taken to be this form of the crystal, though it may grow in another, or be amorphous.", "method": "Plane-wave PAW DFT. rev-vdW-DF2 made the structures and vibrations, from starts that learned potentials proposed, and r²SCAN+rVV10, optB88-vdW and RPBE are single points on those structures. optB88-vdW is close kin to rev-vdW-DF2, so their agreement shows little, and RPBE has no dispersion, so it binds large fragments too weakly. A star marks what is adsorbed. Each fragment is alone in its cell on a clean face, where a film that grows is crowded and rough. Energies are electronic, with no zero-point energy unless they say so. The slab is Al48Cu24, with its lowest 30 atoms held, in a cell of 1.41 nm² by 25 Å, with a dipole correction. Its k-mesh is 2×2 shifted for structures and 3×3 shifted for energies, which are extrapolated from a Gaussian smearing of 0.2 eV. Each energy had a search for lower electronic states. rev-vdW-DF2's also tested for a magnet, and the other methods have spin only where it found one. Free molecules and solids were relaxed in rev-vdW-DF2 too, in cells and meshes of their own, and each method has one cutoff for them and the slab. Atoms count as bonded within 1.22 times the sum of their covalent radii plus 0.1 Å, and hollows of different stacking aren't told apart. Wavenumbers are with the slab held still, so by the reduced mass the stretch of a bond to one of its atoms is too low, by up to about half where that atom is much the lighter.", "search": "The learned potential PET-MAD relaxed 112 starts, which were made by docking it at random sites. It then tried 64 changes to the lowest. Another learned potential relaxed 144 more starts. DFT relaxed 5 of the proposed structures.", "known_errors": ["Against 9 binding energies of H, O and small molecules on Ru, Rh and Ir, derived from measurements, the mean absolute error was 0.33 eV (29% of the mean size) in rev-vdW-DF2, 0.49 (43%) in r²SCAN+rVV10, 0.33 (29%) in optB88-vdW and 0.29 (25%) in RPBE. In rev-vdW-DF2, all of them were too strong. RPBE's error is mostly that of NH₃ and two alkanes, which it binds too weakly or not at all. In rev-vdW-DF2, 7 differences between them of over 0.2 eV (0.61 on average) were 25% off, and 100% had the right sign. So rev-vdW-DF2 missed our pass mark (0.2 eV and 25%, with differences under 50% off and 85% right in sign). Trends between faces are barely tested. No measured case had a halogen, a precursor or a large ligand, or was on Mo or a compound.", "A random 75 early fragments were searched again, about three times as hard and from another seed. In rev-vdW-DF2 that found a state over 0.1 eV lower (3% of a mean formation energy) in 6 of them, by at most 0.8 eV. The larger ones among them had had about 50 to 65 starts on PET-MAD, where later ones have 112."], "first_starts_that_became_something_else_on_PET-MAD": {"CH3CHCH2* + H*": 1}, "formation_energy_eV": {"reaction": "3 CH4(g) → CH3CH2CH2* + 2.5 H2(g)", "rev-vdW-DF2": 1.5, "r²SCAN+rVV10": 1.58, "optB88-vdW": 1.43, "RPBE": 2.32, "range": "0.89 eV, 52% of their mean size (0.15 eV without RPBE)", "signs": "agree"}, "in_rev-vdW-DF2": {"bonded": "C to 1 Al", "bonds_to_the_slab_Å": {"C1–Al(s)": [2.01]}, "own_bonds_Å": {"C1–C4": 1.53, "C4–C7": 1.53}, "bader_charge_e": -0.67, "bader_charges_e": {"C1": -0.65, "C4": 0.07, "C7": 0.02}, "work_function_eV": {"clean": 4.6, "with_it": 4.45}, "largest_move_of_a_slab_atom_Å": 0.13, "poses_and_their_eV_above_it_on_the_structures_mesh": [["C to 1 Al", 0.0], ["C to 1 Al", 0.02]], "structure_Å": "C1 0.00 0.00 1.84; H2 0.73 0.83 1.92; H3 0.60 -0.93 1.95; C4 -1.07 0.07 2.94; H5 -1.70 0.96 2.80; H6 -0.57 0.19 3.92; C7 -1.94 -1.18 2.98; H8 -2.50 -1.31 2.04; H9 -1.34 -2.09 3.13; H10 -2.69 -1.13 3.79; Al(s) -0.72 0.26 -0.02"}, "run_times": ["a search for a fragment's poses with the learned potential PET-MAD (82 atoms): 444 s on 16 vCPUs (AMD EPYC).", "relaxations with a learned potential, and not DFT (82 atoms): 32 s on one shared H100.", "rev-vdW-DF2 relaxation of a slab, 6 runs (72 to 82 atoms): 53 to 466 s each on 16 vCPUs (AMD EPYC, Intel Xeon).", "rev-vdW-DF2 single point on a slab, with a search for lower electronic states, 3 runs (72 to 82 atoms): 18 to 902 s each on 16 vCPUs (AMD EPYC, Intel Xeon).", "r²SCAN+rVV10 single point on a slab, with a search for lower electronic states, 2 runs (72 to 82 atoms): 163 to 322 s each on 16 vCPUs (AMD EPYC, Intel Xeon).", "optB88-vdW single point on a slab, with a search for lower electronic states, 2 runs (72 to 82 atoms): 32 to 73 s each on 16 vCPUs (Intel Xeon).", "RPBE single point on a slab, with a search for lower electronic states, 2 runs (72 to 82 atoms): 27 to 34 s each on 16 vCPUs (AMD EPYC).", "rev-vdW-DF2 force constants of an adsorbate by finite differences in the DFT code, 2 runs (82 atoms): 451 to 1,092 s each on 16 vCPUs (AMD EPYC, Intel Xeon)."]}